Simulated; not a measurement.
{"material": "anatase TiO₂ with 1 Sn for Ti in 16 formula units, stress-free", "wanted": "its permittivity, soft modes and gap, as a capacitor's dielectric", "series": ["anatase TiO₂ with 1 M for Ti in 16 formula units, stress-free: M changes", "anatase TiO₂ with n times 1 Sn for Ti, in the lowest arrangement found, stress-free: the share changes", "anatase TiO₂ with n times 1 Sn for Ti, with its cations in a quasi-random order, stress-free: the share changes"], "method": "Plane-wave PAW DFT in VASP 6.6.1 (a patched build, r10), at 0 K and without spin, in a neutral periodic cell, Ti₁₅SnO₃₂. It has a cutoff of 600 eV, mostly the GW potentials, a correction for Pulay stress, and 4 k-points, moved a quarter of a step off Γ. The learned potential PET-MAD searched for distortions from 34 shaken starts, and PBEsol relaxed its lowest minimum. Each functional relaxed the atoms and the lattice itself, and went on downhill wherever a vibration at Γ was unstable, alone or with a strain, whose stiffness was taken from the learned potential. So only distortions with this cell's period were tried. Force constants are by central differences: along all 141 directions in PBEsol, and along the soft and polar ones (20 in r²SCAN+rVV10 and 22 in the LDA) in the others, with PBEsol's between the rest. Optical permittivities and Born charges are by perturbation theory, which VASP doesn't have for meta-GGAs. So each permittivity that is labelled r²SCAN+rVV10 has that functional's structure and forces, but PBEsol's optical part and Born charges on that structure. For fields of 1 MV/cm, the atoms are relaxed at fixed strain under the field's forces on their zero-field Born charges, with the symmetry that the field leaves. Gaps are on a finer mesh through Γ. A hybrid's is for the r²SCAN+rVV10 structure, as PBEsol's gap there plus the hybrid's change from it on a coarse mesh. The dielectric-dependent hybrid is PBE0 with its share of exact exchange set to 1 over PBEsol's mean optical permittivity there.", "definitions": "Permittivities are relative and at fixed strain, for one domain with classical ions at 0 K, and have no part from moving walls, hopping defects or carriers. a, b and c are the conventional axes of the ideal anatase structure, as this cell deforms them. Where it shears them, values along a, b and c are along the three perpendicular directions that lie nearest to them. A mean is a third of the trace. A numerical range is for every force constant being 0.1 eV/Å² stiffer or softer, and a permittivity is given as over a value where a direction that carries a dipole is too flat to resolve. The permittivity between two fields is the change in electric displacement over the change in field, each applied to the relaxed cell. An axis's soft mode is the lowest transverse vibration that gives at least a tenth of the ions' permittivity along it, or else the one that gives most. Where several give about a tenth, a slight change in the forces can change which that is. A negative frequency is an imaginary one. A polar distortion is one that allows a polarisation which the ions on their ideal sites wouldn't, and may be only a dopant's off-centring. Shifts are from the nearest ideal sites, less the anions' mean shift. Their polarisation has no part from the electrons, and includes that of the atoms that move around a dopant or vacancy, which isn't ferroelectricity. Space groups hold within 0.012 Å, and coordinations are Hoppe's effective ones. A cell's framework is the bonds of the cations on Ti's sites, up to 1.3 times each one's mean length. The cell counts as its phase while it keeps most of the ideal framework's bonds, gains few others, and keeps roughly its shape, so it may be tilted, distorted, or rebuilt around a dopant.", "known_errors": ["Against measurements, where the first method is judged by marks that were set beforehand. In these checks alone, a cell with any polar distortion counts as having a 1/ε of 0, since none of the measured crystals is ferroelectric.", "1/ε of rutile, anatase, SnO₂ and GeO₂ at room temperature, in r²SCAN+rVV10, PBEsol and the LDA: 7 values are off by a mean 27%, 31% and 21%, or with signs −23%, −31% and −19% (mark 20%). That misses.", "1/ε of rutile, titanates and BaZrO₃ under 50 K, in r²SCAN+rVV10, PBEsol and the LDA: 6 values are off by a mean 32%, 49% and 31%, or with signs −27%, −49% and −2.7% (mark 20%). That misses.", "1/ε between undoped oxides or their axes, in r²SCAN+rVV10, PBEsol and the LDA: 20 changes are off by 23%, 24% and 26% of their mean size (mark 50%); the sign is right in 20, 20 and 20 of 20 (mark 80%). That passes. Scored again afterwards, with each polar cell's own permittivity: 20 changes are off by 24%, 26% and 26% of their mean size; the sign is right in 20, 19 and 20 of 20.", "1/ε with doping or alloying, in rutile, perovskites and MgO, where Al in rutile has only a sign, in r²SCAN+rVV10, PBEsol and the LDA: 7 changes are off by 132%, 122% and 136% of their mean size (mark 50%); the sign is right in 8, 5 and 7 of 10 (mark 80%). That misses. Scored again afterwards, with each polar cell's own permittivity: 7 changes are off by 62%, 72% and 63% of their mean size; the sign is right in 8, 6 and 7 of 10.", "SrTiO₃'s permittivity between ±1 MV/cm at room temperature, from a fit that is probably extrapolated, and which of two directions in rutile a field lowers more, in r²SCAN+rVV10, PBEsol and the LDA: 1 value is off by 39%, 54% and 17%, or with signs 39%, 54% and 17% (mark 30%); the sign is right in 1, 1 and 1 of 1 (mark 100%). That misses.", "Undoped oxides' soft modes at room temperature, in r²SCAN+rVV10, PBEsol and the LDA: 11 values are off by a mean 17%, 27% and 15%, or with signs −14%, −27% and −9% (mark 15%). That misses.", "Undoped oxides' lattice constants at room temperature, in r²SCAN+rVV10, PBEsol and the LDA: 12 values are off by a mean 0.2%, 0.3% and 1.2%, or with signs −0.2%, −0.3% and −1.2% (mark 0.5%). That passes.", "Undoped oxides' optical permittivity, which for the first method is PBEsol's on its structure, in r²SCAN+rVV10, PBEsol and the LDA: 7 values are off by a mean 15%, 16% and 15%, or with signs 15%, 16% and 15% (mark 10%). That misses.", "Undoped oxides' gaps, mostly optical ones, in HSE06, the dielectric-dependent hybrid, r²SCAN+rVV10, PBEsol and the LDA: 18 values are off by a mean 8%, 6%, 29%, 42% and 40%, or with signs −2.6%, 3.0%, −29%, −42% and −40% (mark 10%); 11 changes are off by 38%, 20%, 38%, 48% and 43% of their mean size (mark 50%); the sign is right in 10, 11, 10, 9 and 10 of 11 (mark 80%). That passes.", "A ferroelectric cell's permittivity is that of one frozen domain. So a dopant or strain that makes it more polar can lower it here, and yet raise it at room temperature, by bringing the Curie point nearer. No such permittivity has a check against measurements.", "A finer k-mesh moved a soft mode's force constant by up to 0.1 eV/Å² in rutile, anatase and SrTiO₃, which is about 3% of a permittivity of 100, and 30% of one of 1,000. Equivalent axes can differ by as much. Four cases were repeated whole on finer meshes, which moved their gaps by under 1%.", "In the first 63 repeats in Quantum ESPRESSO, with other potentials, PBEsol's 1/ε differed by a median 3%. Soft crystals differed more: KTaO₃'s permittivity was about 330 here and 2,500 there, and BaO's 109 and 75.", "A doped cell is one arrangement, and not an average over them. So the arrangement, and the cell's shape, can decide the sign of a change, and of a trend with the share.", "The learned potential slightly favours polar forms. Of the first 135 cells that were searched again from another seed, two ended lower, by 1 and 4 meV per formula unit. "], "static_permittivity_along_a_b_c": {"r²SCAN+rVV10": [55.8, 55.8, 25.8], "PBEsol": [61.8, 61.8, 27.3], "LDA": [51.0, 51.0, 25.4]}, "mean_static_permittivity": {"r²SCAN+rVV10": 45.8, "PBEsol": 50.3, "LDA": 42.5}, "optical_permittivity_along_a_b_c": {"PBEsol on the r²SCAN+rVV10 structure": [6.61, 6.61, 6.11], "PBEsol": [6.59, 6.59, 6.1], "LDA": [6.62, 6.62, 6.1]}, "along b (the most polarisable axis in PBEsol)": {"static_permittivity's_numerical_range": {"r²SCAN+rVV10": [55.0, 56.7], "PBEsol": [60.7, 62.9], "LDA": [50.3, 51.8]}, "permittivity_between_fields_of_±1_MV_per_cm": {"r²SCAN+rVV10": 55.7, "PBEsol": 60.9, "LDA": 50.8}, "polarisation_gained_in_each_field_uC_per_cm2": {"r²SCAN+rVV10": [4.84, 4.84], "PBEsol": [5.3, 5.3], "LDA": [4.41, 4.41]}, "energy_stored_in_each_field_J_per_cm3": {"r²SCAN+rVV10": [2.43, 2.43], "PBEsol": [2.63, 2.63], "LDA": [2.2, 2.2]}}, "soft_mode_along_a_b_c_per_cm": {"r²SCAN+rVV10": [243, 243, 329], "PBEsol": [231, 231, 314], "LDA": [243, 243, 334]}, "its_share_of_the_ions'_permittivity": {"r²SCAN+rVV10": [0.64, 0.64, 0.69], "PBEsol": [0.59, 0.59, 0.68], "LDA": [0.6, 0.6, 0.66]}, "the_cell's_lowest_and_highest_optical_vibration_per_cm": {"PBEsol": [65, 811]}, "gap_eV": {"r²SCAN+rVV10": 2.59, "PBEsol": 2.2, "LDA": 2.17, "HSE06": 3.75, "dielectric-dependent hybrid": 3.6}, "dielectric-dependent_hybrid's_share_of_exact_exchange": 0.155, "space_group": {"r²SCAN+rVV10": "P-4m2", "PBEsol": "P-4m2", "LDA": "P-4m2"}, "a_b_c_A": {"r²SCAN+rVV10": [3.784, 3.784, 9.612], "PBEsol": [3.779, 3.779, 9.65], "LDA": [3.751, 3.751, 9.562]}, "angles_deg": {"r²SCAN+rVV10": [90.0, 90.0, 90.0], "PBEsol": [90.0, 90.0, 90.0], "LDA": [90.0, 90.0, 90.0]}, "volume_per_formula_unit_A3": {"r²SCAN+rVV10": 34.41, "PBEsol": 34.46, "LDA": 33.63}, "mean_polar_shift_of_Ti_along_a_b_c_A": {"r²SCAN+rVV10": [0.0, 0.0, 0.0], "PBEsol": [0.0, 0.0, 0.0], "LDA": [0.0, 0.0, 0.0]}, "what_explains_them_in_r²SCAN+rVV10": {"by_element": {"Ti": {"mean_bond_A": 1.947, "shortest_bond_A": 1.891, "coordination": 5.9, "largest_shift_A": 0.07, "mean_PBEsol_born_charge_along_a_b_c_e": [6.42, 6.42, 5.63]}, "Sn": {"mean_bond_A": 2.026, "shortest_bond_A": 2.009, "coordination": 6.0, "largest_shift_A": 0.0, "mean_PBEsol_born_charge_along_a_b_c_e": [4.87, 4.87, 4.71]}, "O": {"largest_shift_A": 0.09, "mean_PBEsol_born_charge_along_a_b_c_e": [-3.16, -3.16, -2.79]}}, "framework's_bonds": {"ideal": 96, "lost": 0, "new": 0}, "valence_edge": {"over_the_mean_potential_at_the_oxygen_cores_eV": 122.28, "elements'_shares": {"O": 0.97}}, "conduction_edge": {"over_the_mean_potential_at_the_oxygen_cores_eV": 124.87, "elements'_shares": {"Ti": 0.97}}}, "changes": {"from": "anatase TiO₂, stress-free", "1000 over the mean static permittivity": {"r²SCAN+rVV10": 0.8, "PBEsol": 0.6, "LDA": 1.1, "methods_agree_on_the_sign": "yes"}, "the permittivity between fields of ±1 MV/cm along the most polarisable axis": {"r²SCAN+rVV10": -1.6, "PBEsol": -1.7, "LDA": -2.3, "methods_agree_on_the_sign": "yes"}, "the gap, in eV": {"r²SCAN+rVV10": 0.04, "PBEsol": 0.06, "LDA": 0.06, "HSE06": 0.06, "dielectric-dependent hybrid": 0.1, "methods_agree_on_the_sign": "yes"}}, "r²SCAN+rVV10_structure": {"cell_A": [[7.569, 0.0, 0.0], [0.0, 7.569, 0.0], [0.0, 0.0, 9.612]], "fractional_positions": {"Ti": "0.9963 0.0000 0.0066; 0.2500 0.2537 0.4934; 0.9983 0.2517 0.2500; 0.9992 0.5000 0.9998; 0.2500 0.7463 0.4934; 0.9983 0.7483 0.2500; 0.2500 0.5000 0.7510; 0.5037 0.0000 0.0066; 0.7500 0.2508 0.5002; 0.5017 0.2517 0.2500; 0.7500 0.0000 0.7490; 0.5008 0.5000 0.9998; 0.7500 0.7492 0.5002; 0.5017 0.7483 0.2500; 0.7500 0.5000 0.7500", "Sn": "0.2500 0.0000 0.7500", "O": "0.9995 0.0000 0.2097; 0.2500 0.2582 0.7014; 0.9987 0.2518 0.4557; 0.2500 0.0000 0.9648; 0.2500 0.0000 0.5352; 0.9982 0.2513 0.0443; 0.2500 0.2505 0.2903; 0.9918 0.0000 0.7986; 0.0000 0.5000 0.2082; 0.2500 0.7418 0.7014; 0.9987 0.7482 0.4557; 0.2500 0.5000 0.9566; 0.2500 0.5000 0.5378; 0.9982 0.7487 0.0443; 0.2500 0.7495 0.2903; 0.9991 0.5000 0.7941; 0.5005 0.0000 0.2097; 0.7500 0.2509 0.7059; 0.5013 0.2518 0.4557; 0.7500 0.0000 0.9622; 0.7500 0.0000 0.5434; 0.5018 0.2513 0.0443; 0.7500 0.2500 0.2918; 0.5082 0.0000 0.7986; 0.5000 0.5000 0.2082; 0.7500 0.7491 0.7059; 0.5013 0.7482 0.4557; 0.7500 0.5000 0.9575; 0.7500 0.5000 0.5425; 0.5018 0.7487 0.0443; 0.7500 0.7500 0.2918; 0.5009 0.5000 0.7941"}}, "run_times": ["a search with the learned potential PET-MAD (48 atoms): 143 s on 16 vCPUs (Intel Xeon).", "PBEsol relaxation in VASP, 2 runs (48 atoms): 145 to 399 s each on 32 vCPUs (AMD EPYC, Intel Xeon).", "PBEsol forces on displaced atoms in VASP, 2 runs (48 atoms): 1,502 to 2,593 s each on 32 vCPUs (AMD EPYC, Intel Xeon).", "r²SCAN+rVV10 relaxation in VASP (48 atoms): 1,234 s on 32 vCPUs (Intel Xeon).", "PBEsol permittivity and Born charges by perturbation theory in VASP, 2 runs (48 atoms): 1,641 to 1,826 s each on 32 vCPUs (AMD EPYC).", "r²SCAN+rVV10 forces on displaced atoms in VASP, 2 runs (48 atoms): 1,345 to 1,807 s each on 32 vCPUs (AMD EPYC).", "r²SCAN+rVV10 relaxation under constant forces in VASP (48 atoms): 1,864 s on 32 vCPUs (AMD EPYC).", "r²SCAN+rVV10 levels on a fine mesh in VASP (48 atoms): 1,311 s on 32 vCPUs (AMD EPYC).", "PBEsol relaxation under constant forces in VASP (48 atoms): 277 s on 32 vCPUs (AMD EPYC).", "PBEsol levels on a fine mesh in VASP, 2 runs (48 atoms): 1,068 to 1,108 s each on 32 vCPUs (AMD EPYC).", "LDA relaxation in VASP (48 atoms): 548 s on 32 vCPUs (AMD EPYC).", "LDA forces on displaced atoms in VASP, 2 runs (48 atoms): 145 to 876 s each on 32 vCPUs (AMD EPYC, Intel Xeon).", "LDA permittivity and Born charges by perturbation theory in VASP (48 atoms): 2,053 s on 32 vCPUs (AMD EPYC).", "LDA relaxation under constant forces in VASP (48 atoms): 260 s on 32 vCPUs (AMD EPYC).", "LDA levels on a fine mesh in VASP (48 atoms): 1,515 s on 32 vCPUs (AMD EPYC).", "HSE06 single point in VASP (48 atoms): 2,164 s on 32 vCPUs (AMD EPYC).", "dielectric-dependent hybrid single point in VASP (48 atoms): 1,079 s on 32 vCPUs (Intel Xeon)."]}